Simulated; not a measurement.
{"formula": "Ag3Bi3TiS8", "space_group": "R-3m", "property": "electronic permittivity and Born charges", "method": {"name": "HSE06 perturbation theory, with the ions held, on the structure from r²SCAN", "program": "dft", "known_error": "In our tests of HSE06 on 19 crystals without moments, the electronic permittivity was typically 2% from the measured one, and at worst 35% too low."}, "notes": ["The indices and the reflectance, at normal incidence, hold well below the gap and above the vibrations, and the polarisability is by Clausius and Mossotti's relation. A single permittivity is a mean over directions, and the single index and the reflectance follow from the mean electronic permittivity. The principal indices are listed lowest first, and the birefringence is their spread.", "Tensors have x along a and y in the plane of a and b, and a Born tensor is that of the atom at its site's listed position, with a row for each direction of the field. An element's sites are numbered in the structure's order.", "The values leave out spin–orbit coupling.", "The remaining notes are on the crystal's structure and ground state.", "r²SCAN puts Cu's and Ag's filled d levels too high, so such a compound's gap is typically 0.6 to 1.1 eV too narrow, and can close."], "caution": "Some of these results are doubtful; see the notes after them.", "values": {"electronic_permittivity": 12.9, "refractive_index": 3.59, "principal_refractive_indices": [2.964, 3.863, 3.863], "birefringence": 0.9, "reflectance_below_the_gap": 0.318, "electronic_polarisability_Å3_per_formula_unit": 65.3, "electronic_permittivity_tensor": [[14.9, 0, 0], [0, 14.9, 0], [0, 0, 8.78]], "born_charges_e": [{"site": "Ag", "mean": 1.83, "tensor": [[1.61, 0, 0], [0, 1.71, 0.12], [0, 0.05, 2.17]]}, {"site": "Bi", "mean": 5.52, "tensor": [[8.43, 0, 0], [0, 5.67, 1.06], [0, 0.83, 2.45]]}, {"site": "Ti", "mean": 6.26, "tensor": [[8.34, 0, 0], [0, 8.34, 0], [0, 0, 2.12]]}, {"site": "S1", "mean": -3.58, "tensor": [[-3.96, 0, 0], [0, -3.96, 0], [0, 0, -2.82]]}, {"site": "S2", "mean": -3.52, "tensor": [[-4.71, 0.49, 0.17], [0.49, -4.15, -0.1], [0.25, -0.14, -1.72]]}]}, "structure": {"cell": {"a": 7.88, "c": 19.103}, "sites": [["Ag", "9d", 0.5, 0, 0.5], ["Bi", "9e", 0.5, 0, 0], ["Ti", "3a", 0, 0, 0], ["S", "6c", 0, 0, 0.2455], ["S", "18h", 0.1483, 0.8517, 0.0756]], "relaxed_in": "r²SCAN", "starting_structure": "a calculated one from the Alexandria database"}, "ground_state": {"method": "r²SCAN", "program": "dft", "energy_above_hull_meV_per_atom": 30, "magnetic_order": "none"}, "notes_on_the_results": {"notes": ["The DFT code puts the error of ε∞ from its k-points at 0.3, or 2.3% of its mean, which is within the 5% that we allow.", "Where the gap without exact exchange is narrow or closed, as it is here, HSE06's electronic permittivity can be far off. In our test on PbS, as HSE06 relaxed it, it was 24% too low.", "The structure's stability wasn't tested in HSE06. In r²SCAN a vibration at Γ is imaginary, at 44i cm⁻¹."]}, "run_times": {"this_property": ["HSE06 single point (15 atoms, 3×3×3 k-mesh): 21 s on 16 vCPUs (Intel Xeon).", "HSE06 DFPT permittivity and Born charges with their ground state (15 atoms, 3×3×3 k-mesh, 8×8×8 k-mesh for the field's response in a reduced basis, 2×2×2 k-mesh for the exact exchange in that response): 17 min on 32 vCPUs (Intel Xeon).", "Together these used 9.4 vCPU-hours."]}}